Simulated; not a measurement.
{"formula": "Cu2Al3", "space_group": "R-3m", "property": "Bader charges", "method": {"name": "r²SCAN, with Bader's analysis of the density", "program": "our DFT code", "known_error": "In our tests on over 100 crystals, our DFT code's and VASP's mean charges of an element differed by 0.01 e in the median, and by about 0.3 e at most, in perchlorates, where our DFT code's match a calculation with all the electrons."}, "notes": ["Sites are numbered by element in the order of the structure's list, and are given only where an element's atoms differ by 0.05 e or more.", "A Bader charge is not an oxidation state: in a salt it's usually smaller, and in an alloy it also counts how the atoms share the space.", "Our own script averages the atoms' charges, and gives any maximum of the density on a bond between two like atoms of a non-metal or metalloid to those atoms.", "Electrons between the atoms, as in an electride, count as an atom's unless the density has a maximum there."], "caution": "The crystal's structure or ground state is in some doubt; see the notes after the results.", "values": {"mean_charges_e": {"Cu": -1.25, "Al": 0.83}, "charges_of_unlike_sites_e": {"Al1": 1.19, "Al2": 0.66}, "mean_basin_volumes_Å3": {"Cu": 17.9, "Al": 11.2}}, "structure": {"cell": {"a": 2.796, "c": 30.788}, "sites": [["Cu", "6c", 0, 0, 0.3987], ["Al", "3a", 0, 0, 0], ["Al", "6c", 0, 0, 0.2036]], "relaxed_in": "r²SCAN", "starting_structure": "a calculated one from the Alexandria database"}, "ground_state": {"method": "r²SCAN", "program": "our DFT code", "energy_above_hull_meV_per_atom": 122, "magnetic_order": "none"}, "notes_on_the_results": {"notes": ["The remaining notes are on the crystal's structure and ground state.", "Another structure of this formula, one from the Materials Project in space group P-3m1, lies 92 meV per atom below the crystal."]}, "run_times": {"this_property": ["Our DFT code, r²SCAN single point with Bader charges (5 atoms, 1,568 k-points): 22 s on 4 vCPUs (Intel Xeon)."]}}